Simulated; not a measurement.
{"material": "I4/mmm In(001) on 4H SiC(11-20)", "family": "metals on semiconductors and insulators", "design": {"substrate": "SiC 4H", "film": "In", "fit": 1}, "method": "One abrupt interface between two stoichiometric slabs in vacuum, at 0 K, with the film strained to the substrate. Indices are on the axes of each space group's standard setting. Each crystal was relaxed beforehand in r²SCAN+rVV10 in VASP. The learned potential PET-MAD ranked its faces and endings, and with D3 chose the arrangement, and but for magnetic metals and some other magnets set the film's thinning and inner displacements and each slab's far face, which DFT holds as they are. r²SCAN+rVV10 in our DFT code (PAW, 480 eV, dipole correction) relaxed up to 6 Å on each side of the interface, and the same atoms of each slab alone, for up to three pairs of endings. The values are those of the pair with the highest work of separation less the cost of its two cuts, which is the potential's less what the bare slabs gain in DFT. Band edges are those of the unstrained bulk crystals in HSE06, plus any spin–orbit shift from r²SCAN in VASP, lined up by the atoms' potentials in each slab's middle, and followed to the interface along any field there.", "check_against_measurements": {"summary": "The barriers were compared with published measurements on 249 pairs, whatever face was measured and with a pair's two barriers related by its measured gap, and were 0.45 eV off for electrons and 0.53 for holes (root mean square), with the largest misses on wide gaps. Their differences between two substrates under one metal beat predicting none, though for electrons only narrowly without the gaps of over 5 eV, but those between two metals on one substrate didn't: they were 0.44 eV off against 0.38, though 70% of those measured at 0.2 eV or more had the right sign. The works were compared with those of 62 pairs, mostly from liquid drops on ceramics or glass and then raised by 28% (the median by which the solid metals' calculated surface energies exceed their liquids' measured surface tensions), and were 0.76 J/m² too high on average, most of all on nitrides, SiC and diamond, and their differences were worse than predicting none (1.04 against 0.54 J/m²). The dipole is unchecked. Where two metals' barriers were calculated to differ by 0.65 eV or more, the measured difference was typically a third of that, so a ranking of metals is the calculation's, and may not hold in real contacts. The 25 electron barriers that were calculated at 0.6 eV or less, with 1.5 eV or more for holes, were 0.5 eV too low on average. About a fifth of the library was added after this comparison: most of its magnets, ordered alloys and semimetals, every crystal of over 24 atoms, and those with Pr, Nd or a noble gas. Eleven electron barriers with those metals, seven of them Cr's, were then 0.77 eV off, or 0.43 without Cr on BN, which was 2.2 eV too low. Three more were stopped unfinished.", "properties": {"electron barrier": {"bar": "missed, with an error in a change of substrate of 0.63 eV, against a bar of 0.40 and 1.31 for predicting no change", "least_change_taken_as_resolved": "0.65 eV"}, "hole barrier": {"bar": "missed, with an error in a change of substrate of 0.80 eV, against a bar of 0.40 and 1.71 for predicting no change", "least_change_taken_as_resolved": "0.8 eV"}}, "failed": {"a barrier's change between two metals on one substrate": "an error of 0.44 eV, against a bar of 0.40 and 0.38 for predicting no change", "work of separation": "an error in a change of 1.04 J/m², against a bar of 0.45 and 0.54 for predicting no change"}}, "warnings": ["Nothing tests how far the two crystals would react in time, or whether this interface could be grown. Other faces, endings or oxygen contents can give very different values."], "caution": "Some of these results are doubtful; see the notes after them.", "substrate": {"formula": "SiC", "space_group": "P6_3mc (4H)", "face": "(11-20)", "cells_in_the_ending": 1, "outer_planes_before_relaxing": "Si₄C₄, Si₄C₄ at 1.5 Å", "on_the_relaxed_bare_face": "each element's outermost atom lies at a depth of 0.0 Å for C and 0.2 Å for Si", "hse06_gap_eV": 3.14, "r2scan_rvv10_gap_without_spin_orbit_coupling_eV": 2.57, "spin_orbit_coupling_included": false, "bare_ionisation_energy_eV": 6.57, "bare_electron_affinity_eV": 3.43}, "film": {"formula": "In", "space_group": "I4/mmm", "face": "(001)", "cells_in_the_ending": 1, "outer_planes_before_relaxing": "In, In at 2.4 Å", "note": "The lattice lengths are the unstrained crystal's, and the bare levels the strained film's.", "bare_work_function_eV": 4.08}, "fit": "10 cells of In(001) on 2 of SiC(11-20), with [3-10] along [0001], in 107.2 Å² and 242 atoms; the film is strained by +1.8% and −3.8% in the plane and +2.5% along its normal", "values": {"electron_barrier_eV": 1.56, "hole_barrier_eV": 1.58, "work_of_separation_J_per_m2": 1.63, "shortest_distance_across_A": 2.24, "interface_dipole_eV": -0.91}, "standard_errors": {}, "definitions": {"electron_barrier_eV": "The substrate's conduction edge less the Fermi level.", "hole_barrier_eV": "The Fermi level less the substrate's valence edge.", "work_of_separation_J_per_m2": "The energy to part the interface into two relaxed slabs, with the film still strained.", "shortest_distance_across_A": "The shortest distance between an atom of the substrate and one of the film.", "interface_dipole_eV": "How far joining raises the film's levels against the substrate's, from where a common vacuum level puts them."}, "search": ["the learned potential PET-MAD, with D3's dispersion, relaxed 32 placings, and has a work of separation of 1.69 J/m² for this one", "SiC ends, before relaxing and in one cell of its face, in Si₄C₄, Si₄C₄ at 1.5 Å"], "other_endings": [], "bonding": "shortest distance across 2.24 Å (In–C, the film's atom first); contacts within 1.17 times their covalent radii and 0.7 Å of both atoms' shortest: In–C 7.5 per nm² at 2.24–2.33 Å, In–Si 5.6 per nm² at 2.78–2.94 Å", "structure": {"cell_A": [[0.0, 10.063, 0.0], [-10.649, 0.0, 0.0], [0.0, 0.0, 43.2]], "symbols": "Si Si Si Si C C C C Si Si Si Si C C C C Si Si Si Si C C C C Si Si Si Si C C C C Si Si Si Si C C C C Si Si Si Si C C C C Si Si Si Si C C C C Si Si Si Si C C C C Si Si Si Si C C C C Si Si Si Si C C C C Si Si Si Si C C C C Si Si Si Si C C C C Si Si Si Si C C C C Si Si Si Si C C C C Si Si Si Si C C C C Si Si Si Si C C C C Si Si Si Si C C C C Si Si Si Si C C C C Si Si Si Si C C C C Si Si Si Si C C C C Si Si Si Si C C C C Si Si Si Si C C C C Si Si Si Si C C C C Si Si Si Si C C C C In In In In In In In In In In In In In In In In In In In In In In In In In In In In In In In In In In In In In In In In In In In In In In In In In In", "substrate_atoms": 192, "positions_from_the_learned_potential_A": [[-2.47, 0.12, 7.41], [-2.86, 5.15, 7.41], [-4.24, 2.62, 7.44], [-1.08, 7.65, 7.44], [-2.68, 1.85, 7.17], [-2.65, 6.88, 7.17], [-4.42, 4.35, 7.25], [-0.91, 9.38, 7.25], [-5.31, 10.05, 8.69], [-5.35, 5.02, 8.68], [-1.78, 2.51, 8.66], [-3.55, 7.54, 8.66], [-5.35, 1.87, 8.7], [-5.3, 6.9, 8.7], [-1.77, 4.39, 8.7], [-3.56, 9.42, 8.7], [-2.65, 10.06, 10.27], [-2.68, 5.03, 10.27], [-4.44, 2.52, 10.27], [-0.89, 7.55, 10.27], [-2.66, 1.89, 10.24], [-2.67, 6.92, 10.24], [-4.45, 4.41, 10.25], [-0.87, 9.44, 10.26], [-5.32, 10.06, 11.79], [-5.33, 5.03, 11.79], [-1.78, 2.51, 11.79], [-3.55, 7.54, 11.79], [-5.33, 1.88, 11.79], [-5.32, 6.91, 11.79], [-1.78, 4.41, 11.79], [-3.55, 9.44, 11.79], [-2.66, 10.06, 13.33], [-2.66, 5.03, 13.33], [-4.44, 2.52, 13.33], [-0.89, 7.55, 13.33], [-2.66, 1.88, 13.33], [-2.66, 6.92, 13.33], [-4.44, 4.41, 13.33], [-0.89, 9.44, 13.33], [-5.32, 10.06, 14.86], [-5.32, 5.03, 14.86], [-1.77, 2.52, 14.86], [-3.55, 7.55, 14.86], [-5.32, 1.88, 14.86], [-5.32, 6.92, 14.86], [-1.77, 4.41, 14.86], [-3.55, 9.44, 14.86], [-2.66, 10.06, 16.4], [-2.66, 5.03, 16.4], [-4.44, 2.52, 16.4], [-0.89, 7.55, 16.4], [-2.66, 1.88, 16.4], [-2.66, 6.92, 16.4], [-4.44, 4.41, 16.4], [-0.89, 9.44, 16.4], [-5.32, 10.06, 17.94], [-5.32, 5.03, 17.94], [-1.77, 2.52, 17.94], [-3.55, 7.55, 17.94], [-5.32, 1.88, 17.94], [-5.32, 6.92, 17.94], [-1.77, 4.41, 17.94], [-3.55, 9.44, 17.94], [-2.66, 0.0, 19.47], [-2.66, 5.03, 19.47], [-4.44, 2.52, 19.47], [-0.88, 7.55, 19.47], [-2.66, 1.89, 19.47], [-2.66, 6.92, 19.47], [-4.44, 4.41, 19.48], [-0.89, 9.44, 19.47], [-5.33, 0.0, 21.01], [-5.33, 5.04, 21.01], [-1.77, 2.52, 21.0], [-3.56, 7.55, 21.0], [-5.33, 1.89, 21.01], [-5.33, 6.92, 21.02], [-1.77, 4.41, 21.0], [-3.56, 9.44, 20.99], [-2.68, 10.06, 22.53], [-2.65, 5.02, 22.54], [-4.44, 2.52, 22.55], [-0.88, 7.54, 22.54], [-2.68, 1.88, 22.53], [-2.64, 6.9, 22.53], [-4.42, 4.41, 22.55], [-0.91, 9.43, 22.53], [-5.3, 0.04, 24.04], [-5.33, 5.07, 24.06], [-1.77, 2.52, 24.04], [-3.56, 7.58, 24.02], [-5.32, 1.89, 24.07], [-5.3, 6.92, 24.07], [-1.75, 4.38, 24.06], [-3.58, 9.42, 24.02], [-7.8, 0.12, 7.41], [-8.18, 5.15, 7.41], [-9.57, 2.62, 7.44], [-6.41, 7.65, 7.44], [-8.0, 1.85, 7.17], [-7.97, 6.88, 7.17], [-9.75, 4.35, 7.25], [-6.23, 9.38, 7.25], [-10.63, 10.05, 8.69], [-0.02, 5.02, 8.68], [-7.1, 2.51, 8.66], [-8.87, 7.54, 8.66], [-0.02, 1.87, 8.7], [-10.63, 6.9, 8.7], [-7.1, 4.39, 8.7], [-8.88, 9.42, 8.7], [-7.98, 10.06, 10.27], [-8.0, 5.03, 10.27], [-9.76, 2.52, 10.27], [-6.21, 7.55, 10.27], [-7.98, 1.89, 10.24], [-7.99, 6.92, 10.24], [-9.78, 4.41, 10.25], [-6.2, 9.44, 10.26], [-10.65, 10.06, 11.79], [-0.0, 5.03, 11.79], [-7.1, 2.51, 11.79], [-8.87, 7.54, 11.79], [-0.0, 1.88, 11.79], [-10.65, 6.91, 11.79], [-7.1, 4.41, 11.79], [-8.87, 9.44, 11.79], [-7.99, 10.06, 13.33], [-7.99, 5.03, 13.33], [-9.76, 2.52, 13.33], [-6.21, 7.55, 13.33], [-7.99, 1.88, 13.33], [-7.99, 6.92, 13.33], [-9.76, 4.41, 13.33], [-6.21, 9.44, 13.33], [-10.65, 10.06, 14.86], [-10.65, 5.03, 14.86], [-7.1, 2.52, 14.86], [-8.87, 7.55, 14.86], [-10.65, 1.88, 14.86], [-10.65, 6.92, 14.86], [-7.1, 4.41, 14.86], [-8.87, 9.44, 14.86], [-7.99, 10.06, 16.4], [-7.99, 5.03, 16.4], [-9.76, 2.52, 16.4], [-6.21, 7.55, 16.4], [-7.99, 1.88, 16.4], [-7.99, 6.92, 16.4], [-9.76, 4.41, 16.4], [-6.21, 9.44, 16.4], [-10.65, 10.06, 17.94], [-10.65, 5.03, 17.94], [-7.1, 2.52, 17.94], [-8.87, 7.55, 17.94], [-10.65, 1.88, 17.94], [-10.65, 6.92, 17.94], [-7.1, 4.41, 17.94], [-8.87, 9.44, 17.94], [-7.99, 10.06, 19.47], [-7.99, 5.03, 19.47], [-9.76, 2.52, 19.47], [-6.21, 7.54, 19.48], [-7.99, 1.88, 19.47], [-7.98, 6.91, 19.48], [-9.76, 4.4, 19.48], [-6.22, 9.43, 19.48], [-0.01, 10.06, 21.0], [-0.0, 5.03, 21.0], [-7.1, 2.52, 21.0], [-8.87, 7.54, 21.02], [-0.0, 1.88, 21.01], [-10.65, 6.91, 21.01], [-7.1, 4.41, 21.0], [-8.88, 9.43, 21.0], [-8.01, 10.06, 22.55], [-7.97, 5.02, 22.55], [-9.77, 2.51, 22.56], [-6.21, 7.56, 22.57], [-8.0, 1.88, 22.54], [-7.97, 6.91, 22.58], [-9.74, 4.4, 22.54], [-6.24, 9.45, 22.55], [-0.01, 0.02, 24.05], [-0.01, 5.04, 24.05], [-7.06, 2.52, 24.03], [-8.94, 7.58, 24.05], [-0.03, 1.87, 24.05], [-10.64, 6.9, 24.05], [-7.04, 4.37, 24.03], [-8.92, 9.43, 24.07], [-3.34, 2.03, 36.03], [-1.21, 1.02, 33.64], [-3.34, 2.03, 31.26], [-1.27, 0.8, 29.01], [-1.78, 3.37, 27.78], [-0.14, 3.04, 36.03], [-8.66, 2.02, 33.64], [-0.14, 3.04, 31.26], [-9.04, 1.89, 28.58], [-10.07, 2.88, 25.97], [-7.6, 4.04, 36.03], [-5.47, 3.03, 33.64], [-7.6, 4.04, 31.26], [-6.81, 3.92, 28.16], [-8.2, 5.14, 25.78], [-2.27, 9.07, 36.03], [-0.14, 8.06, 33.64], [-2.27, 9.07, 31.26], [-0.57, 7.95, 28.77], [-2.53, 0.44, 25.78], [-9.73, 0.02, 36.03], [-7.6, 9.07, 33.64], [-9.73, 0.02, 31.26], [-7.23, 9.54, 28.79], [-7.83, 0.51, 25.79], [-6.53, 1.02, 36.03], [-4.4, 0.01, 33.64], [-6.53, 1.02, 31.26], [-4.82, 1.68, 28.64], [-4.55, 2.96, 25.95], [-1.21, 6.05, 36.03], [-9.73, 5.04, 33.64], [-1.21, 6.06, 31.26], [-9.81, 5.07, 29.0], [-0.97, 7.97, 25.82], [-8.66, 7.06, 36.03], [-6.53, 6.05, 33.64], [-8.66, 7.06, 31.26], [-5.94, 6.66, 28.62], [-8.76, 7.62, 27.13], [-5.47, 8.07, 36.03], [-3.34, 7.05, 33.64], [-5.47, 8.07, 31.26], [-3.8, 8.97, 28.11], [-5.91, 8.09, 25.94], [-4.4, 5.05, 36.03], [-2.27, 4.04, 33.64], [-4.4, 5.05, 31.26], [-2.96, 5.96, 28.71], [-2.87, 5.47, 25.76]], "relaxed_positions_A": [[-2.47, 0.12, 7.41], [-2.86, 5.15, 7.41], [-4.24, 2.62, 7.44], [-1.08, 7.65, 7.44], [-2.68, 1.85, 7.17], [-2.65, 6.88, 7.17], [-4.42, 4.35, 7.25], [-0.91, 9.38, 7.25], [-5.31, 10.05, 8.69], [-5.35, 5.02, 8.68], [-1.78, 2.51, 8.66], [-3.55, 7.54, 8.66], [-5.35, 1.87, 8.7], [-5.3, 6.9, 8.7], [-1.77, 4.39, 8.7], [-3.56, 9.42, 8.7], [-2.65, 10.06, 10.27], [-2.68, 5.03, 10.27], [-4.44, 2.52, 10.27], [-0.89, 7.55, 10.27], [-2.66, 1.89, 10.24], [-2.67, 6.92, 10.24], [-4.45, 4.41, 10.25], [-0.87, 9.44, 10.26], [-5.32, 10.06, 11.79], [-5.33, 5.03, 11.79], [-1.78, 2.51, 11.79], [-3.55, 7.54, 11.79], [-5.33, 1.88, 11.79], [-5.32, 6.91, 11.79], [-1.78, 4.41, 11.79], [-3.55, 9.44, 11.79], [-2.66, 10.06, 13.33], [-2.66, 5.03, 13.33], [-4.44, 2.52, 13.33], [-0.89, 7.55, 13.33], [-2.66, 1.88, 13.33], [-2.66, 6.92, 13.33], [-4.44, 4.41, 13.33], [-0.89, 9.44, 13.33], [-5.32, 10.06, 14.86], [-5.32, 5.03, 14.86], [-1.77, 2.52, 14.86], [-3.55, 7.55, 14.86], [-5.32, 1.88, 14.86], [-5.32, 6.92, 14.86], [-1.77, 4.41, 14.86], [-3.55, 9.44, 14.86], [-2.66, 10.06, 16.4], [-2.66, 5.03, 16.4], [-4.44, 2.52, 16.4], [-0.89, 7.55, 16.4], [-2.66, 1.88, 16.4], [-2.66, 6.92, 16.4], [-4.44, 4.41, 16.4], [-0.89, 9.44, 16.4], [-5.32, 10.06, 17.94], [-5.32, 5.03, 17.94], [-1.77, 2.52, 17.94], [-3.55, 7.55, 17.94], [-5.32, 1.88, 17.94], [-5.32, 6.92, 17.94], [-1.77, 4.41, 17.94], [-3.55, 9.44, 17.94], [-2.66, -0.0, 19.47], [-2.66, 5.03, 19.48], [-4.44, 2.51, 19.48], [-0.88, 7.54, 19.47], [-2.66, 1.88, 19.47], [-2.66, 6.91, 19.47], [-4.44, 4.41, 19.48], [-0.89, 9.44, 19.47], [-5.33, -0.0, 21.01], [-5.32, 5.03, 21.02], [-1.77, 2.51, 21.01], [-3.55, 7.54, 21.01], [-5.33, 1.88, 21.02], [-5.33, 6.92, 21.02], [-1.77, 4.4, 21.01], [-3.56, 9.43, 21.0], [-2.67, 10.05, 22.53], [-2.64, 5.01, 22.56], [-4.44, 2.52, 22.56], [-0.89, 7.54, 22.54], [-2.68, 1.87, 22.54], [-2.64, 6.89, 22.53], [-4.42, 4.41, 22.57], [-0.9, 9.42, 22.53], [-5.29, 0.02, 24.06], [-5.33, 5.06, 24.1], [-1.77, 2.51, 24.05], [-3.56, 7.56, 24.02], [-5.31, 1.87, 24.08], [-5.31, 6.92, 24.1], [-1.74, 4.37, 24.07], [-3.56, 9.4, 24.03], [-7.8, 0.12, 7.41], [-8.18, 5.15, 7.41], [-9.57, 2.62, 7.44], [-6.41, 7.65, 7.44], [-8.0, 1.85, 7.17], [-7.97, 6.88, 7.17], [-9.75, 4.35, 7.25], [-6.23, 9.38, 7.25], [-10.63, 10.05, 8.69], [-0.02, 5.02, 8.68], [-7.1, 2.51, 8.66], [-8.87, 7.54, 8.66], [-0.02, 1.87, 8.7], [-10.63, 6.9, 8.7], [-7.1, 4.39, 8.7], [-8.88, 9.42, 8.7], [-7.98, 10.06, 10.27], [-8.0, 5.03, 10.27], [-9.76, 2.52, 10.27], [-6.21, 7.55, 10.27], [-7.98, 1.89, 10.24], [-7.99, 6.92, 10.24], [-9.78, 4.41, 10.25], [-6.2, 9.44, 10.26], [-10.65, 10.06, 11.79], [-0.0, 5.03, 11.79], [-7.1, 2.51, 11.79], [-8.87, 7.54, 11.79], [-0.0, 1.88, 11.79], [-10.65, 6.91, 11.79], [-7.1, 4.41, 11.79], [-8.87, 9.44, 11.79], [-7.99, 10.06, 13.33], [-7.99, 5.03, 13.33], [-9.76, 2.52, 13.33], [-6.21, 7.55, 13.33], [-7.99, 1.88, 13.33], [-7.99, 6.92, 13.33], [-9.76, 4.41, 13.33], [-6.21, 9.44, 13.33], [-10.65, 10.06, 14.86], [-10.65, 5.03, 14.86], [-7.1, 2.52, 14.86], [-8.87, 7.55, 14.86], [-10.65, 1.88, 14.86], [-10.65, 6.92, 14.86], [-7.1, 4.41, 14.86], [-8.87, 9.44, 14.86], [-7.99, 10.06, 16.4], [-7.99, 5.03, 16.4], [-9.76, 2.52, 16.4], [-6.21, 7.55, 16.4], [-7.99, 1.88, 16.4], [-7.99, 6.92, 16.4], [-9.76, 4.41, 16.4], [-6.21, 9.44, 16.4], [-10.65, 10.06, 17.94], [-10.65, 5.03, 17.94], [-7.1, 2.52, 17.94], [-8.87, 7.55, 17.94], [-10.65, 1.88, 17.94], [-10.65, 6.92, 17.94], [-7.1, 4.41, 17.94], [-8.87, 9.44, 17.94], [-7.99, 10.06, 19.47], [-7.98, 5.03, 19.48], [-9.76, 2.51, 19.48], [-6.21, 7.54, 19.48], [-7.99, 1.88, 19.48], [-7.98, 6.91, 19.48], [-9.76, 4.4, 19.47], [-6.21, 9.44, 19.47], [0.0, 10.06, 21.01], [0.01, 5.02, 21.02], [-7.1, 2.51, 21.02], [-8.87, 7.54, 21.02], [0.0, 1.88, 21.02], [-10.64, 6.91, 21.01], [-7.09, 4.4, 21.01], [-8.88, 9.43, 21.01], [-8.0, 10.05, 22.55], [-7.97, 5.01, 22.57], [-9.76, 2.51, 22.57], [-6.21, 7.55, 22.58], [-8.0, 1.87, 22.56], [-7.97, 6.9, 22.58], [-9.74, 4.39, 22.55], [-6.23, 9.44, 22.55], [-0.01, -0.0, 24.07], [-0.0, 5.04, 24.08], [-7.05, 2.5, 24.06], [-8.94, 7.58, 24.04], [-0.04, 1.85, 24.07], [-10.66, 6.9, 24.06], [-7.05, 4.36, 24.07], [-8.92, 9.42, 24.06], [-3.56, 2.37, 36.13], [-1.43, 1.35, 33.73], [-3.56, 2.37, 31.36], [-1.52, 0.95, 29.0], [-1.65, 3.65, 27.9], [-0.36, 3.37, 36.13], [-8.88, 2.36, 33.73], [-0.36, 3.37, 31.36], [-9.18, 1.97, 28.79], [-10.08, 2.73, 26.04], [-7.81, 4.38, 36.13], [-5.68, 3.37, 33.73], [-7.81, 4.38, 31.36], [-6.95, 4.05, 28.28], [-8.29, 5.01, 25.82], [-2.49, 9.41, 36.13], [-0.36, 8.4, 33.73], [-2.49, 9.41, 31.36], [-0.39, 8.16, 28.86], [-2.52, 0.37, 25.81], [-9.94, 0.35, 36.13], [-7.81, 9.4, 33.73], [-9.94, 0.35, 31.36], [-7.28, 9.64, 28.88], [-7.83, 0.45, 25.81], [-6.75, 1.36, 36.13], [-4.62, 0.35, 33.73], [-6.75, 1.36, 31.36], [-4.98, 1.88, 28.71], [-4.45, 2.87, 25.95], [-1.43, 6.39, 36.13], [-9.94, 5.38, 33.73], [-1.43, 6.39, 31.36], [-9.81, 5.28, 29.08], [-0.91, 7.94, 25.88], [-8.88, 7.4, 36.13], [-6.75, 6.38, 33.73], [-8.88, 7.4, 31.36], [-5.97, 6.78, 28.69], [-8.66, 7.6, 27.07], [-5.68, 8.4, 36.13], [-3.55, 7.39, 33.73], [-5.68, 8.4, 31.36], [-3.93, 9.15, 28.19], [-5.84, 8.14, 25.96], [-4.62, 5.38, 36.13], [-2.49, 4.37, 33.73], [-4.62, 5.39, 31.36], [-2.96, 6.23, 28.76], [-2.88, 5.45, 25.77]], "largest_force_eV_per_A": 0.074}, "notes_on_the_results": {"known_limit": "Against measurements of liquid metals on crystals with a gap, this method's works of separation did worse than predicting no change. They are those of ideal, clean faces, and can be many times the measured ones, above all on diamond, SiC and nitrides. ", "warnings": ["The joined cell has rearranged, moving an atom of In in In by 2.8 Å, and another search could end elsewhere.", "The calculated cell of In differs in shape from its measured one by over 5%, so the fit and the strains may not be the real crystal's.", "In the joined cell, through much of the slab of In, some distances between neighbours have changed by about 0.5 Å beyond any strain, so it may no longer have the structure that is named."]}, "run_times": ["structure search with the learned potential PET-MAD and D3 (242 atoms): 843 s on 16 vCPUs (AMD EPYC).", "r²SCAN+rVV10 potentials and edges of a bulk crystal in our DFT code (8 atoms): 9 s on 16 vCPUs (AMD EPYC).", "HSE06 band edges of a bulk crystal in our DFT code (8 atoms): 6 s on 16 vCPUs (AMD EPYC).", "r²SCAN+rVV10 relaxation of a slab in our DFT code, 3 runs (50 to 242 atoms): 24 to 498 s each on 16 vCPUs (AMD EPYC, Intel Xeon).", "r²SCAN+rVV10 single point of a slab in our DFT code (242 atoms): 199 s on 60 vCPUs (AMD EPYC).", "r²SCAN+rVV10 single point of a slab in our DFT code, 2 runs (50 to 192 atoms): 23 to 127 s each on 16 vCPUs (AMD EPYC)."]}